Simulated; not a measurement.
{"formula": "Tl2PbPaBr8", "space_group": "P2/m", "property": "magnetic ground state among collinear orders", "method": {"name": "r²SCAN+rVV10", "program": "dft", "known_error": "On compounds of Ce, Yb and the actinides in our tests, it told rightly whether a magnet has a net moment or is an antiferromagnet in 29 of 41, and gave moments to 30 of 43 that have no magnetic order. Its competing phases and elements may have used any of our builds. Put on one zero, their energies agreed within 0.13 meV per atom in nine of ten, but about one magnetic run in fifty ended in another state."}, "notes": ["The moments are spins alone, and a site's is that within a sphere whose radius is about 0.4 of its atom's shortest bond.", "The values with spin–orbit coupling rest on a further run, with no atom moved and the spins started along c. All the others leave it out.", "Few compounds of Pa have been made, so a missing competing phase is likelier than usual.", "A partly filled 5f shell has several states in r²SCAN, and a calculation can end in one that is up to 0.1 eV per atom above the lowest, with another gap and another ranking of the magnetic orders.", "The moments on protactinium are the spins alone, without the orbital moment, which opposes the spin and is usually as large or larger. The real moments on protactinium, and their order, may be quite different, or they may vanish.", "r²SCAN puts the filled 5f levels of protactinium too high and the empty ones too low, so the real gap may be much wider than r²SCAN's, as it was by 1.5 to 2 eV in our tests of three dioxides.", "With spin–orbit coupling a gap in r²SCAN+rVV10 is usually too narrow, so it needn't be nearer the real one than the gap without."], "caution": "Some of these results are doubtful; see the notes after them.", "structure": {"cell": {"a": 6.636, "b": 8.864, "c": 7.791, "beta": 89.76}, "sites": [["Tl", "2i", 0, 0.2454, 0], ["Pb", "1g", 0.5, 0, 0.5], ["Pa", "1h", 0.5, 0.5, 0.5], ["Br", "2m", 0.2614, 0, 0.1811], ["Br", "2n", 0.2992, 0.5, 0.1906], ["Br", "4o", 0.2456, 0.2683, 0.6256]], "relaxed_in": "r²SCAN+rVV10", "starting_structure": "a calculated one from the Alexandria database"}, "values": {"magnetic_order": "ferromagnetic", "kind_of_order_is_decided_in_this_method": false, "net_moment_μB_per_formula_unit": 1.0, "magnetisation_T": 0.025, "site_moments_μB": {"Pa": 0.96}, "with_spin_orbit": {"sizes_of_spin_moments_μB": {"Pa": 0.89}, "net_spin_moment_μB_per_formula_unit": 0.93}, "without_it_on_the_same_k_points": {"sizes_of_spin_moments_μB": {"Pa": 0.96}, "net_spin_moment_μB_per_formula_unit": 1.0}}, "ground_state": {"method": "r²SCAN+rVV10", "program": "dft", "energy_above_hull_meV_per_atom": 79}, "notes_on_the_results": {"notes": ["The lowest orders that were compared lie within 1 meV per magnetic atom of each other, so in this method the crystal would order only below about 10 K, if at all, unless other pairs of spins couple more strongly.", "The magnetic order is undecided, since the lowest states are too close to rank with confidence. One of them has opposed spins and no net moment, and the values are for another.", "This is the lowest state found from 13 collinear starts. With the full k-points, and relaxed only where that promised a gain, the best other state, in which the share of Pa–Pa pairs that are opposed is all at 6.64 Å, none at 7.79 Å and all at 8.86 Å, lies within 0.1 meV per Pa of it."]}}